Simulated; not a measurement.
{"formula": "Rb2ScPuSe4", "space_group": "P2/m", "property": "effective masses", "method": {"name": "r²SCAN+rVV10 without spin–orbit coupling or phonons, as the bare bands' conductivity masses, averaged over each edge's carriers at 300 K", "program": "The DFT code and BoltzTraP2 26.3.1", "known_error": "We have no test on magnets or on bands as narrow as its electrons', whose masses depend strongly on the functional, and whose real carriers often hop as small polarons."}, "notes": ["A carrier's mass is the harmonic mean over directions.", "The distance to the next band is the least at one k-point, among the states within 0.1 eV of the edge.", "A density-of-states mass is that of one band with both spins which would hold as many carriers.", "The moments are held in their order, which a real crystal may have lost at 300 K. Another order, even of nearly the same energy, can halve or double a heavy mass.", "Values are capped at 50 mₑ. A heavier mass is only rough, and the interpolation's noise can make it far too light.", "In reality an actinide's 5f bands are much changed by spin–orbit coupling and by correlation, which are left out, so the figures for any edge that is made of them are only a rough guide.", "Coordinates of k are in the reciprocal axes of the conventional cell.", "The remaining notes are on the crystal's structure and ground state.", "A partly filled 5f shell has several states in r²SCAN, and a calculation can end in one that is up to 0.1 eV per atom above the lowest, with another gap and another ranking of the magnetic orders.", "r²SCAN puts the filled 5f levels of plutonium too high and the empty ones too low, so the real gap may be much wider than r²SCAN's.", "r²SCAN+rVV10 can choose the wrong magnetic order, or give one to a crystal that really has none."], "caution": "Some of these results are doubtful; see the notes after them.", "values": {"electron_mass_mₑ": 14, "electron_masses_by_direction_mₑ": {"along b": 5.2, "at 8° from the normal to the bc plane": "over 50", "at 8° from c": "over 50"}, "electron_density_of_states_mass_mₑ": 8.0, "effective_density_of_conduction_states_at_300_K_per_cm3": 5.7e+20, "conduction_bottom_at": "zone-boundary point k = (0.5, 0.5, 0)", "distance_to_the_next_conduction_band_of_its_spin_eV": 0.14, "distance_to_the_conduction_bottom_of_the_other_spin_eV": 0.42, "hole_mass_mₑ": 0.59, "hole_masses_by_direction_mₑ": {"along b": 0.27, "at 5° from a": 0.85, "at 5° from the normal to the ab plane": 5.0}, "hole_density_of_states_mass_mₑ": 0.55, "effective_density_of_valence_states_at_300_K_per_cm3": 1e+19, "valence_top_at": "Γ", "distance_to_the_next_valence_band_of_its_spin_eV": 0.29, "distance_to_the_valence_top_of_the_other_spin_eV": 1.24}, "structure": {"cell": {"a": 7.197, "b": 4.175, "c": 8.204, "beta": 106.93}, "sites": [["Rb", "1a", 0, 0, 0], ["Rb", "1e", 0.5, 0.5, 0], ["Sc", "1f", 0, 0.5, 0.5], ["Pu", "1g", 0.5, 0, 0.5], ["Se", "2m", 0.216, 0, 0.6902], ["Se", "2n", 0.2516, 0.5, 0.3039]], "relaxed_in": "r²SCAN+rVV10", "starting_structure": "a calculated one from the Alexandria database"}, "ground_state": {"method": "r²SCAN+rVV10", "program": "dft", "energy_above_hull_meV_per_atom": 17, "magnetic_order": "ferromagnetic"}, "notes_on_the_results": {"notes": ["Electrons, whose edge lies at the zone-boundary point k = (0.5, 0.5, 0): 5.20 mₑ along b, 50 at 8° from the normal to the bc plane and 99 at 8° from c, with a harmonic mean of 13.5. Their density-of-states mass, that of one band with both spins which would hold as many carriers as all their valleys do, is 8.03 mₑ. At the edge's own wavevector, the next band of its spin lies 0.25 eV higher. Among the states within 0.1 eV of the edge, that vertical distance falls to about 0.14 eV. The other spin's edge lies about 0.42 eV higher.", "HSE06 puts the conduction bottom at Γ, so the electrons' masses may differ from these.", "The gap of these bands, 0.53 eV, is well under HSE06's, 1.74, so a light band's mass is probably too light.", "The remaining notes are on the crystal's structure and ground state.", "The ground state's moments on plutonium are the spins alone, without the orbital moments that spin–orbit coupling brings. The real moments on plutonium, and their order, may be quite different, or they may vanish.", "The gap depends on the magnetic order: on the k-points of the final runs in r²SCAN+rVV10, an order with opposed spins at +1.6 meV per Pu has a gap about 0.4 eV wider than the given order's."]}, "run_times": {"this_property": ["r²SCAN+rVV10 single point with band energies, 6 runs (8 atoms, 168 k-points, spin-polarised): from 61 s (bands at 64 k-points) to 2.2 min (bands at 320 k-points) on 16 vCPUs (Intel Xeon), summing to 9.4 min.", "BoltzTraP2, band interpolation and Boltzmann transport (8 atoms, 8 bands, 700 irreducible k-points): 28 s on 4 vCPUs (Intel Xeon).", "Together these used 2.5 vCPU-hours."]}}